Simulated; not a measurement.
{"material": "amorphous SiO₂/largely crystalline HfO₂ with an oxide layer of 75% Ag and 25% C", "family": "dipole layers between amorphous silica and largely crystalline hafnia", "design": {"dopant": "C", "codopant": "Ag", "share": 75}, "added_cations_1e14_per_cm2": {"Ag": 5.44, "C": 1.81}, "method": "Learned potentials made this structure. NEP89 quenched the two films, and PET-MAD relaxed them, and then, with every mass set to 25 u, melted the middle of the stack at 5000 K, held it at 3200 K for 4.5 ps, cooled it to 1400 K in 9 ps and then to 100 K, and relaxed it. r²SCAN at 500 eV (PAW, Γ point, dipole correction) then relaxed it for up to 12 steps, towards 0.12 eV/Å. Atoms tagged 0 stayed where the potentials put them, and those tagged 2 moved as one body. The undoped stacks' and crystalline oxides' values were calculated beforehand in the DFT code, with the same PAW files. A threshold shift is the vacuum step of a blank, which is the same stack with a layer of HfO₂, less this stack's. In trials with C alone, no chain of bonds joined the silica to the hafnia in 12 of 16 cells. The shift of such a cell is that of two separate faces with the oxide between them, and not of a bonded gate stack. About half of the carbon was free CO₂.", "check_against_measurements": "This method missed its check: for six elements, differences between mean shifts were 0.32 V off, where 0.25 was allowed and predicting no change gives 0.44. That supports a large change's direction, and not its size. The other quantities are unchecked. No measured shift was compared for Ag. No measured shift was compared for C.", "limits": "There is no silicon channel, gate metal or fixed charge, and the layer was put at the interface by hand. The potentials have no explicit long-range electrostatics. PET-MAD's energies favour large dipoles more than r²SCAN's do, so it probably exaggerates differences between layers. The slab's free faces can set its gap. The melt's height is fixed by an assumed volume for each oxide, which the added thickness mostly repeats.", "note": "This is one small glass. Its step scatters from glass to glass by 0.6 to 1.2 V, depending on the layer, so only the mean of many is a prediction. A state's shares are as the DFT code divides it among the atoms, and another division would give other shares.", "zero_of_the_shifts": "The blank only adds HfO₂ to HfO₂, which should shift nothing, yet its vacuum step lies 0.26 ± 0.05 V from that of the stack with no layer, for an unknown cause. So the zero of these shifts is unsure by about that much, and those from the blank were mostly more negative than the measured ones.", "threshold_shift_of_all_cells_V": {"mean": -0.906, "standard_error": 0.093, "cells": 125, "mean_from_the_stack_with_no_layer": -0.631}, "r2SCAN": {"vacuum_step_hafnia_less_silica_eV": 0.833, "slab_gap_eV": 2.177, "highest_filled_state_shares": {"O": 0.5, "Si": 0.0, "Hf": 0.03, "Ag": 0.47, "C": 0.0}, "lowest_empty_state_shares": {"O": 0.43, "Si": 0.03, "Hf": 0.03, "Ag": 0.49, "C": 0.01}, "threshold_shift_V": -1.63, "largest_force_left_eV_per_angstrom": 0.099, "dopants": {"Ag": {"effective_coordination_number": 3.28, "oxygen_bond_angstrom": 2.328, "share_of_its_oxygens_on_Si": 0.0, "share_of_its_oxygens_on_Hf": 0.79}, "C": {"effective_coordination_number": 2.49, "oxygen_bond_angstrom": 1.227, "share_of_its_oxygens_on_Si": 0.0, "share_of_its_oxygens_on_Hf": 0.2}}, "Si_O_Si_bridges": 48, "oxygens_on_one_Si": 0, "O_O_bonds": 0}, "structure_from_the_learned_potentials": {"cell_angstrom": [10.5, 10.5, 29.0], "elements": "O Si O O Si O O O Si O O O Si Si O O Si O O Si Si Si O O O O O O O Si Si O O Si O Si Si O Si O O O O O O O Si O O Si O Si O Si O Si O O O Si O O O Si O O Si Si O O O O O O Hf O O Hf O Hf O Hf O O Hf O O O O O O Hf O O Hf Hf O O Hf O Hf O O O O O O Hf Hf Hf O Hf O Hf Hf O Hf O O O O Hf O O O Hf Hf O O Hf O O O Hf O O Hf O O O Hf O O O O Ag C Ag O C Ag Ag O O Ag Ag O O O", "tags": "111010011110011110000000011011011100110100001000111110100110100100001011222122221211212122112121111122112111112221121122112212211222121112221221111111111111111", "positions_angstrom": [[0.402, 8.427, 12.45], [9.71, 9.466, 12.053], [5.981, 6.191, 9.14], [5.727, 4.44, 7.36], [4.113, 8.186, 11.724], [9.86, 3.636, 5.96], [4.069, 10.345, 7.698], [7.535, 7.884, 10.487], [0.706, 1.562, 11.896], [6.867, 3.914, 9.763], [5.625, 8.006, 12.405], [3.89, 1.062, 5.356], [5.192, 7.603, 6.144], [6.149, 1.193, 10.92], [0.961, 4.663, 10.005], [3.237, 5.726, 9.142], [1.638, 5.968, 9.27], [2.062, 2.992, 5.709], [9.553, 6.292, 6.118], [6.739, 4.906, 8.517], [4.602, 10.347, 6.153], [10.162, 10.208, 6.586], [0.714, 2.523, 7.896], [4.682, 3.587, 5.272], [3.867, 2.398, 7.615], [8.273, 8.997, 12.734], [2.223, 1.254, 12.379], [0.279, 1.008, 5.788], [8.945, 2.347, 9.227], [8.504, 8.651, 9.41], [3.622, 2.554, 5.995], [1.337, 7.226, 10.274], [4.852, 1.572, 11.844], [6.961, 8.72, 11.76], [6.201, 0.14, 6.321], [4.479, 6.776, 8.988], [1.31, 7.197, 11.898], [0.601, 1.403, 10.303], [4.22, 1.172, 8.64], [3.209, 0.989, 9.904], [7.399, 4.626, 5.384], [4.439, 8.884, 5.446], [8.222, 4.952, 7.831], [5.248, 6.187, 5.349], [5.687, 1.346, 9.357], [1.017, 6.368, 7.825], [5.783, 4.693, 5.767], [9.318, 7.638, 8.454], [0.585, 5.783, 12.322], [0.169, 4.477, 11.428], [3.666, 9.717, 11.878], [3.482, 0.761, 11.494], [10.176, 0.463, 12.546], [8.778, 4.847, 6.284], [6.498, 10.157, 11.21], [7.301, 9.563, 6.824], [8.658, 9.953, 6.045], [0.496, 3.123, 12.276], [2.878, 7.323, 12.387], [10.303, 7.266, 7.209], [7.443, 2.073, 11.348], [10.142, 0.188, 8.14], [4.367, 7.405, 7.514], [8.149, 3.167, 10.369], [7.586, 9.566, 8.426], [0.325, 8.695, 6.556], [10.347, 1.604, 8.907], [0.586, 2.57, 6.281], [9.081, 4.276, 11.104], [6.732, 8.081, 6.421], [9.478, 9.487, 10.439], [4.293, 7.879, 10.153], [8.738, 9.471, 21.714], [5.239, 6.748, 21.913], [1.74, 8.223, 23.299], [6.967, 8.116, 19.53], [3.481, 1.827, 23.722], [10.486, 0.386, 22.192], [5.232, 4.219, 21.716], [10.486, 5.635, 22.2], [4.7, 4.924, 11.911], [5.241, 8.222, 23.303], [3.487, 5.368, 20.086], [6.062, 1.828, 15.475], [6.987, 0.384, 22.2], [3.448, 8.089, 19.935], [6.985, 1.824, 23.728], [7.0, 2.834, 19.981], [10.489, 9.518, 23.666], [1.737, 6.748, 21.911], [8.606, 0.105, 18.152], [8.721, 3.989, 19.578], [1.735, 1.499, 21.907], [8.629, 2.593, 18.006], [8.733, 2.971, 23.304], [1.741, 9.275, 19.565], [3.482, 0.15, 20.004], [4.928, 7.959, 17.89], [6.971, 1.428, 18.555], [5.161, 5.425, 18.108], [1.733, 2.97, 23.3], [6.992, 9.518, 23.676], [10.224, 1.005, 16.138], [5.328, 2.662, 18.075], [3.488, 7.078, 23.722], [5.29, 0.165, 18.126], [10.463, 2.862, 19.717], [5.269, 4.042, 19.605], [10.465, 1.393, 18.2], [3.451, 6.649, 18.51], [10.485, 1.823, 23.724], [3.487, 5.635, 22.198], [8.738, 6.749, 21.912], [3.539, 1.468, 18.342], [1.719, 3.933, 19.553], [8.736, 1.501, 21.91], [0.026, 6.635, 18.478], [1.848, 0.064, 17.991], [3.491, 9.52, 23.674], [10.49, 7.076, 23.727], [10.49, 5.372, 20.075], [8.73, 9.205, 19.569], [5.244, 9.469, 21.718], [5.237, 1.497, 21.914], [6.989, 5.362, 19.981], [8.74, 8.222, 23.3], [6.986, 5.634, 22.201], [1.756, 2.546, 17.977], [0.003, 8.083, 19.877], [3.486, 0.385, 22.197], [6.976, 4.266, 23.677], [1.743, 9.47, 21.713], [3.917, 1.467, 16.019], [5.233, 2.972, 23.302], [6.967, 0.093, 20.108], [0.023, 0.128, 19.93], [5.206, 9.228, 19.549], [8.727, 4.221, 21.719], [6.99, 7.074, 23.728], [1.733, 4.219, 21.717], [7.061, 6.59, 18.092], [10.478, 4.266, 23.673], [3.482, 4.27, 23.674], [1.747, 7.846, 17.978], [1.73, 5.372, 18.115], [3.428, 9.317, 16.623], [5.574, 4.703, 12.636], [1.758, 1.047, 15.406], [6.865, 6.509, 16.147], [5.063, 1.016, 15.544], [9.26, 9.37, 16.152], [6.198, 4.307, 16.035], [8.81, 5.396, 18.105], [6.446, 4.481, 13.371], [6.262, 8.435, 15.535], [8.209, 1.42, 15.516], [5.122, 10.299, 15.158], [3.495, 2.872, 19.805], [8.93, 7.885, 17.87]]}, "structure_after_r2SCAN": {"cell_angstrom": [10.5, 10.5, 29.0], "elements": "O Si O O Si O O O Si O O O Si Si O O Si O O Si Si Si O O O O O O O Si Si O O Si O Si Si O Si O O O O O O O Si O O Si O Si O Si O Si O O O Si O O O Si O O Si Si O O O O O O Hf O O Hf O Hf O Hf O O Hf O O O O O O Hf O O Hf Hf O O Hf O Hf O O O O O O Hf Hf Hf O Hf O Hf Hf O Hf O O O O Hf O O O Hf Hf O O Hf O O O Hf O O Hf O O O Hf O O O O Ag C Ag O C Ag Ag O O Ag Ag O O O", "tags": "111010011110011110000000011011011100110100001000111110100110100100001011222122221211212122112121111122112111112221121122112212211222121112221221111111111111111", "positions_angstrom": [[0.41, 8.439, 12.426], [9.712, 9.469, 12.034], [5.983, 6.193, 9.13], [5.727, 4.44, 7.36], [4.106, 8.185, 11.714], [9.86, 3.636, 5.96], [4.069, 10.345, 7.698], [7.538, 7.866, 10.474], [0.704, 1.572, 11.889], [6.865, 3.91, 9.757], [5.617, 7.982, 12.362], [3.89, 1.062, 5.356], [5.192, 7.603, 6.144], [6.156, 1.171, 10.906], [0.958, 4.668, 9.996], [3.238, 5.722, 9.117], [1.642, 5.969, 9.271], [2.062, 2.992, 5.709], [9.553, 6.292, 6.118], [6.739, 4.906, 8.517], [4.602, 10.347, 6.153], [10.162, 10.208, 6.586], [0.714, 2.523, 7.896], [4.682, 3.587, 5.272], [3.867, 2.398, 7.615], [8.278, 8.993, 12.7], [2.227, 1.267, 12.338], [0.279, 1.008, 5.788], [8.942, 2.35, 9.203], [8.5, 8.646, 9.412], [3.622, 2.554, 5.995], [1.347, 7.23, 10.265], [4.861, 1.558, 11.821], [6.957, 8.705, 11.749], [6.201, 0.14, 6.321], [4.479, 6.776, 8.988], [1.31, 7.2, 11.891], [0.606, 1.417, 10.292], [4.22, 1.172, 8.64], [3.205, 0.994, 9.888], [7.399, 4.626, 5.384], [4.439, 8.884, 5.446], [8.222, 4.952, 7.831], [5.248, 6.187, 5.349], [5.692, 1.342, 9.338], [1.017, 6.368, 7.825], [5.783, 4.693, 5.767], [9.318, 7.638, 8.454], [0.574, 5.794, 12.305], [0.165, 4.484, 11.422], [3.643, 9.71, 11.836], [3.487, 0.759, 11.477], [10.166, 0.47, 12.498], [8.778, 4.847, 6.284], [6.495, 10.129, 11.164], [7.301, 9.563, 6.824], [8.658, 9.953, 6.045], [0.497, 3.132, 12.259], [2.876, 7.322, 12.38], [10.303, 7.266, 7.209], [7.456, 2.045, 11.317], [10.142, 0.188, 8.14], [4.367, 7.405, 7.514], [8.15, 3.16, 10.361], [7.586, 9.566, 8.426], [0.325, 8.695, 6.556], [10.347, 1.604, 8.907], [0.586, 2.57, 6.281], [9.082, 4.274, 11.081], [6.732, 8.081, 6.421], [9.486, 9.48, 10.417], [4.278, 7.88, 10.137], [8.788, 9.387, 21.236], [5.289, 6.664, 21.436], [1.79, 8.138, 22.821], [7.01, 8.036, 19.05], [3.531, 1.742, 23.245], [10.536, 0.302, 21.715], [5.282, 4.135, 21.239], [10.536, 5.551, 21.722], [4.496, 4.866, 11.764], [5.291, 8.137, 22.826], [3.529, 5.277, 19.609], [6.114, 1.64, 15.013], [7.037, 0.3, 21.722], [3.494, 8.001, 19.469], [7.035, 1.74, 23.25], [7.044, 2.751, 19.501], [10.539, 9.433, 23.188], [1.787, 6.664, 21.433], [8.653, 0.02, 17.684], [8.778, 3.896, 19.106], [1.786, 1.414, 21.429], [8.683, 2.511, 17.531], [8.783, 2.887, 22.826], [1.791, 9.191, 19.099], [3.532, 0.065, 19.522], [4.944, 7.912, 17.403], [7.02, 1.347, 18.082], [5.202, 5.366, 17.662], [1.783, 2.886, 22.822], [7.042, 9.434, 23.198], [10.264, 0.884, 15.695], [5.387, 2.608, 17.576], [3.538, 6.994, 23.245], [5.339, 0.098, 17.656], [10.52, 2.775, 19.248], [5.314, 3.963, 19.139], [10.518, 1.313, 17.752], [3.5, 6.573, 18.046], [10.535, 1.739, 23.246], [3.537, 5.551, 21.72], [8.788, 6.664, 21.434], [3.586, 1.384, 17.872], [1.776, 3.856, 19.079], [8.786, 1.417, 21.433], [0.084, 6.551, 18.012], [1.904, -0.009, 17.528], [3.541, 9.436, 23.197], [10.54, 6.992, 23.25], [10.551, 5.282, 19.596], [8.775, 9.126, 19.107], [5.294, 9.385, 21.24], [5.287, 1.413, 21.436], [7.048, 5.277, 19.493], [8.79, 8.138, 22.823], [7.036, 5.549, 21.724], [1.806, 2.474, 17.496], [0.056, 7.999, 19.403], [3.536, 0.3, 21.719], [7.026, 4.182, 23.2], [1.793, 9.385, 21.236], [3.973, 1.335, 15.57], [5.283, 2.888, 22.825], [7.019, 0.005, 19.627], [0.068, 0.043, 19.452], [5.251, 9.154, 19.072], [8.777, 4.137, 21.242], [7.041, 6.99, 23.251], [1.783, 4.135, 21.239], [7.149, 6.494, 17.659], [10.529, 4.182, 23.196], [3.532, 4.185, 23.197], [1.795, 7.782, 17.492], [1.788, 5.297, 17.644], [3.37, 9.133, 16.051], [5.421, 4.608, 12.418], [1.81, 0.873, 15.042], [6.925, 6.373, 15.722], [5.1, 0.857, 15.092], [9.268, 9.256, 15.704], [6.243, 4.123, 15.774], [8.888, 5.302, 17.635], [6.343, 4.357, 13.076], [6.293, 8.329, 15.226], [8.251, 1.273, 15.073], [5.129, 10.14, 14.691], [3.554, 2.783, 19.322], [8.977, 7.795, 17.412]]}, "run_times": ["melt and quench of 2 cells with the learned potential PET-MAD, 64 runs (159 atoms): 2,135 to 7,452 s each on 4 vCPUs (AMD EPYC, Intel Xeon).", "r²SCAN relaxation, 126 runs (159 atoms): 114 to 886 s each on 16 vCPUs (AMD EPYC, Intel Xeon).", "HSE06 single point, 4 runs (159 atoms): 567 to 666 s each on 16 vCPUs (AMD EPYC, Intel Xeon)."]}